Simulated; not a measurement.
{"formula": "Zn2In2O5", "space_group": "R3m", "property": "spin–orbit splittings at the band edges", "method": {"name": "r²SCAN with spin–orbit coupling", "program": "dft", "known_error": "In our tests on 11 semiconductors with no atom heavier than tellurium, r²SCAN's split-off energies were typically 5% under the measured ones (in Carrier and Wei, arXiv:cond-mat/0403409), while its gaps are usually too narrow, and its spin splittings have had only one test against measurement (Sakano et al., arXiv:1205.3005)."}, "notes": ["The bands, and so the gap, were made self-consistent with spin–orbit coupling, with no atom moved.", "The remaining notes are on the crystal's structure and ground state.", "The gap of an oxide of Zn, Cd, In or tetravalent Sn in r²SCAN is often half the real one."], "structure": {"cell": {"a": 3.433, "c": 34.108}, "sites": [["Zn", "3a", 0, 0, 0], ["Zn", "3a", 0, 0, 0.1592], ["In", "3a", 0, 0, 0.4132], ["In", "3a", 0, 0, 0.5793], ["O", "3a", 0, 0, 0.0805], ["O", "3a", 0, 0, 0.2165], ["O", "3a", 0, 0, 0.3495], ["O", "3a", 0, 0, 0.4772], ["O", "3a", 0, 0, 0.9429]], "relaxed_in": "r²SCAN", "starting_structure": "a calculated one from the Alexandria database"}, "values": {"r²SCAN_gap_without_the_coupling_eV": 1.31, "r²SCAN_gap_with_the_coupling_eV": 1.29, "valence_top_at": "Γ", "conduction_bottom_at": "Γ", "valence_spin_splitting_meV": 0, "valence_spin_splitting_coefficient_α_eV_Å": "under 0.05", "conduction_spin_splitting_meV": 0, "conduction_spin_splitting_coefficient_α_eV_Å": "under 0.05"}, "measured": ["Measured on Zn2In2O5 (phase not stated): band gap 2.9 eV (3.6e+20 carriers per cm³)."], "ground_state": {"method": "r²SCAN", "program": "dft", "energy_above_hull_meV_per_atom": 94, "magnetic_order": "none"}, "notes_on_the_results": {"notes": ["Without the coupling, neither edge is a threefold level that lies clear of the other bands, so no split-off energy is given.", "Spins at the valence edge: the band's two branches lie within 1 meV of each other. Near Γ they have no splitting that is linear in k, or one with a coefficient under 0.05 eV Å.", "Spins at the conduction edge: the band's two branches lie within 1 meV of each other. Near Γ they have no splitting that is linear in k, or one with a coefficient under 0.05 eV Å."]}, "run_times": {"this_property": ["r²SCAN+SOC single point with band energies (9 atoms, 100 k-points, with a search for the band edges over many further k-points): 10 s on 16 vCPUs (AMD EPYC)."]}}